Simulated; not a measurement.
{"formula": "Sr2Au3In4Bi", "space_group": "P-4m2", "property": "electric field gradients and quadrupole couplings", "method": {"name": "r²SCAN", "program": "dft", "known_error": "These runs use's own PAW data, which differ from the ground state's."}, "notes": ["Spin–orbit coupling is left out, which can move the gradients at and beside Au, In and Bi. In our tests it moved some heavy elements' by next to nothing, and Bi's in Bi₂Se₃ by over half."], "caution": "Some of these results are doubtful; see the notes after them.", "structure": {"cell": {"a": 4.702, "c": 11.973}, "sites": [["Sr", "2g", 0, 0.5, 0.2612], ["Au", "1a", 0, 0, 0], ["Au", "2g", 0, 0.5, 0.6274], ["In", "1c", 0.5, 0.5, 0.5], ["In", "1d", 0, 0, 0.5], ["In", "2g", 0, 0.5, 0.851], ["Bi", "1b", 0.5, 0.5, 0]], "relaxed_in": "r²SCAN", "starting_structure": "a calculated one from the Alexandria database"}, "values": {"sites": {"Sr": {"Vzz_1e21_V_per_m2": 2.94, "asymmetry": 0.6, "isotope": "87Sr", "quadrupole_coupling_size_MHz": 21.7, "highest_NQR_line_MHz": 3.51}, "Au1": {"Vzz_1e21_V_per_m2": -11.0, "asymmetry": 0.0, "isotope": "197Au", "quadrupole_coupling_size_MHz": 145, "highest_NQR_line_MHz": 72.7}, "Au2": {"Vzz_1e21_V_per_m2": -2.23, "asymmetry": 0.22, "isotope": "197Au", "quadrupole_coupling_size_MHz": 29.5, "highest_NQR_line_MHz": 14.8}, "In1": {"Vzz_1e21_V_per_m2": -5.21, "asymmetry": 0.0, "isotope": "115In", "quadrupole_coupling_size_MHz": 97.2, "highest_NQR_line_MHz": 16.2}, "In2": {"Vzz_1e21_V_per_m2": -4.62, "asymmetry": 0.0, "isotope": "115In", "quadrupole_coupling_size_MHz": 86.2, "highest_NQR_line_MHz": 14.4}, "In3": {"Vzz_1e21_V_per_m2": 6.57, "asymmetry": 0.97, "isotope": "115In", "quadrupole_coupling_size_MHz": 123, "highest_NQR_line_MHz": 18.8}, "Bi": {"Vzz_1e21_V_per_m2": -35.7, "asymmetry": 0.0, "Vzz_axis": "along c", "isotope": "209Bi", "quadrupole_coupling_size_MHz": 364, "highest_NQR_line_MHz": 60.7}}}, "ground_state": {"method": "r²SCAN", "program": "dft", "energy_above_hull_meV_per_atom": 81, "magnetic_order": "none"}, "notes_on_the_results": {"notes": ["The gradients are for atoms at rest. Vzz is the tensor's principal value of largest size. A coupling is the size of eQVzz/h, for the isotope's tabulated quadrupole moment Q (Stone, IAEA, INDC(NDS)-0833, 2021, and for Bi arXiv:2503.19488). A site's number counts its element's sites in the structure's order.", "By Löwdin's projections in the DFT code, Bi's p orbital along the axis of Vzz holds 1.13 electrons, and the two across it 1.04 each on average. These counts move charge from anions to cations, so they compare only between sites with like neighbours, and to about 0.03 electron. In our tests an imbalance of under 0.2 electron followed the gradient poorly.", "The gradient at Au1 and Au2 is less sure than the known error says. Those of linear gold(I) were 11 to 38% too small, and those of square-planar gold(III) up to 1.9 mm/s off, most of all where the measured one is near zero.", "At Sr, Au1, Au2, In1, In2 and In3, a coarser mesh of k-points may change the gradient by up to a quarter, or by 0.04 × 10²¹ V/m² where it is small.", "Where the asymmetry is near 1, Vzz's sign and axis say little."]}, "run_times": {"this_property": ["r²SCAN single point with electric field gradients (10 atoms, 1,568 k-points): 2.6 min on 4 vCPUs (Intel Xeon).", "r²SCAN single point with electric field gradients on a coarser k-mesh as a check (10 atoms, 726 k-points): 61 s on 4 vCPUs (Intel Xeon).", "r²SCAN single point (10 atoms, 384 k-points): 49 s on 4 vCPUs (AMD EPYC).", "Together these used 18 vCPU-minutes."]}}